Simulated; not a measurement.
{"formula": "KBiSn2F8", "space_group": "P2/m", "property": "relaxed structure and formation energy", "method": {"name": "r²SCAN+rVV10", "program": "dft", "known_error": "On layered crystals in our tests, it missed measured formation enthalpies by 0.08 eV per atom and volumes by 1.9% on average; but in 131 F-rich crystals, r²SCAN+rVV10, mostly without a U, made every volume smaller than the measured one, by 6% on average. Its competing phases and elements may have used any of our builds. Put on one zero, their energies agreed within 0.13 meV per atom in nine of ten, but about one magnetic run in fifty ended in another state."}, "notes": ["A learned potential took the relaxation's first steps, and DFT finished it. No distortion of lower symmetry was looked for, except any that an order of spins or orbitals brings, so the crystal may be unstable against one.", "The values with spin–orbit coupling rest on a further run, with no atom moved. All the others leave it out. In our tests on four compounds of Pb, formation energies lay 0.12 eV per atom below measured enthalpies on average without the coupling, and 0.03 below with it.", "The hull is built from a list of measured and predicted phases of these elements, in the same method. Most of those were relaxed by a learned potential and then loosely by DFT, which in a few left the potential's cell as it was.", "Without spin–orbit coupling, which lowers free atoms of Tl, Pb, Bi and Po, the cohesive energy is too high.", "A label such as F1 counts that element's sites, in the structure's order.", "The formation energy is relative to bcc K, rhombohedral Bi, grey Sn and F₂ molecules.", "Our list of phases has no other structure of this formula, so none was compared.", "Without spin–orbit coupling, the gap in r²SCAN+rVV10 of a compound of Pb, Bi or Po can be far wider than the real one, as it is in PbTe and Bi₂Te₃.", "With spin–orbit coupling a gap in r²SCAN+rVV10 is usually too narrow, so it needn't be nearer the real one than the gap without."], "caution": "Some of these results are doubtful; see the notes after them.", "values": {"formation_energy_eV_per_atom": -2.584, "energy_above_hull_meV_per_atom": 71, "cohesive_energy_eV_per_atom": 4.04, "band_gap_eV": 3.34, "gap_is_direct": true, "least_direct_gap_eV": 3.34, "density_g_per_cm3": 5.46, "volume_Å3_per_atom": 16.16, "magnetic_order": "none", "formation_energy_with_spin_orbit_eV_per_atom": -2.529, "band_gap_with_spin_orbit_eV": 2.63, "least_direct_gap_with_spin_orbit_eV": 2.63, "dimensions_of_bonding": 3, "is_polar": false, "nearest_neighbours_Å": {"Sn–F": 2.1, "Bi–F": 2.23, "K–F": 2.62}, "neighbours": {"K": "8 F (2 at 2.62, 2 at 2.73 and 4 at 2.78 Å) [KF₈ cube; 4 more F at 3.45 Å]", "Bi": "8 F (2 at 2.23, 4 at 2.44 and 2 at 2.49 Å) [distorted BiF₈ hexagonal bipyramid]", "Sn": "7 F (5 at 2.10 to 2.46 and 2 at 2.78 Å)", "F1": "1 Bi at 2.23 Å, 1 K at 2.62 Å and 2 Sn at 2.78 Å", "F2": "2 Sn at 2.34 Å, 1 Bi at 2.49 Å and 1 K at 2.73 Å", "F3": "1 Sn at 2.34 Å and 2 Bi at 2.44 Å", "F4": "2 Sn at 2.10 and 2.46 Å (112° apart) and 2 K at 2.78 Å"}, "shortest_distances_of_other_pairs_Å": {"Sn–Sn": 3.73, "K–Bi": 3.73, "Bi–Sn": 3.96}, "lowest_mixture_of_other_formulas": [{"formula": "KSn2F5", "space_group": "P1", "share_of_atoms": 0.5, "formation_energy_eV_per_atom": -2.643, "structure_is_from": "the Materials Project"}, {"formula": "KBi4F13", "space_group": "I-4", "share_of_atoms": 0.375, "formation_energy_eV_per_atom": -2.74, "structure_is_by_analogy": true}, {"formula": "SnF2", "space_group": "Pbcn", "share_of_atoms": 0.125, "formation_energy_eV_per_atom": -2.446, "structure_is_from": "our own calculations"}], "energy_above_that_mixture_meV_per_atom": 71}, "structure": {"cell": {"a": 6.167, "b": 4.213, "c": 7.465, "beta": 91.28}, "sites": [["K", "1a", 0, 0, 0], ["Bi", "1c", 0, 0, 0.5], ["Sn", "2n", 0.4603, 0.5, 0.7471], ["F", "2m", 0.2495, 0, 0.2891], ["F", "2m", 0.2955, 0, 0.7323], ["F", "2n", 0.0985, 0.5, 0.6456], ["F", "2n", 0.2928, 0.5, 0.9891]], "relaxed_in": "r²SCAN+rVV10", "before_relaxation": {"source": "a calculated one from the Alexandria database", "space_group": "P2/m", "cell": {"a": 6.118, "b": 4.227, "c": 8.348, "beta": 93.74}, "sites": [["K", "1a", 0, 0, 0], ["Bi", "1c", 0, 0, 0.5], ["Sn", "2n", 0.4744, 0.5, 0.761], ["F", "2m", 0.2159, 0, 0.2898], ["F", "2m", 0.2862, 0, 0.7282], ["F", "2n", 0.1985, 0.5, 0.5511], ["F", "2n", 0.2737, 0.5, 0.9628]]}}, "notes_on_the_results": {"notes": ["The crystal's relaxation moved far from the starting structure.", "Through its 8 F, Bi shares edges with 2 Bi and 4 Sn, and corners with 4 Sn. Through its 7 F, Sn shares edges with 2 Bi and 3 Sn, and corners with 2 Bi. That count leaves out K.", "The SnF₂ in the mixture lies 5 meV per atom below a measured form, which is in space group C2/c (COD 1523455).", "No moments survive from a start with parallel spins.", "The band gap is direct, at the zone-boundary point k = (0.5, 0.5, 0). The valence bands are as high at the zone-boundary point k = (0, 0.5, 0), to within 0.01 eV. Here k is in the reciprocal axes of the conventional cell."]}, "run_times": {"relaxation_and_ground_state": ["The learned potential PET-MAD, first guess at the structure, which DFT may not use (12 atoms): 11 s on 4 vCPUs (Intel Xeon).", "r²SCAN+rVV10 single point, 2 runs (12 atoms): 8 s (32 k-points) and 12 s (48 k-points, spin-polarised) on 4 vCPUs (Intel Xeon).", "r²SCAN+rVV10 relaxation, 3 runs (12 atoms): from 7 s (48 k-points, 2 steps) to 18 s (48 k-points, 15 steps) on 16 vCPUs (Intel Xeon), summing to 34 s.", "r²SCAN+rVV10 single point with band energies (12 atoms, 48 k-points, bands at 117 k-points): 5 s on 16 vCPUs (Intel Xeon).", "r²SCAN+rVV10 single point with band energies, 2 runs (12 atoms, 48 k-points): 11 s (bands at 15 k-points) and 16 s (bands at 36 k-points) on 4 vCPUs (Intel Xeon).", "r²SCAN+rVV10+SOC single point with band energies, 2 runs (12 atoms, 32 k-points): 12 s (bands at 12 k-points) and 25 s (with a search for the band edges over many further k-points) on 16 vCPUs (Intel Xeon).", "Together these used 24 vCPU-minutes."]}}